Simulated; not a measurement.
{"formula": "Mg4RuPtSi2", "space_group": "P-6m2", "property": "optical response and colour of a metal", "method": {"name": "r²SCAN", "program": "dft", "known_error": "In our tests on 21 metals, its reflectance near 633 nm missed the measured one by 4 percentage points in the median, but by 19 to 28 in copper, TiN and AuAl₂, and in an earlier test by 38 in VN."}, "notes": ["The spectrum is that of independent particles, without local fields or spin–orbit coupling. The free electrons' damping isn't calculated, but taken as 0.1 eV. The transitions between bands are smeared by 0.1 eV, and their lifetimes, which would smooth peaks and dips, are left out.", "The lowest plasmon is taken as the first energy at which ε₁ rises through zero with an ε₂ under 2, or under 5 if that zero is sharp. The strongest peak of energy loss can lie far higher. Over 8 eV ε₁ often grazes zero, so the plasmon can be many eV wide, and another zero could have counted. Its energy hasn't been tested against measurement."], "structure": {"cell": {"a": 4.189, "c": 8.893}, "sites": [["Mg", "2g", 0, 0, 0.3319], ["Mg", "2h", "1/3", "2/3", 0.1623], ["Ru", "1a", 0, 0, 0], ["Pt", "1d", "1/3", "2/3", 0.5], ["Si", "1e", "2/3", "1/3", 0], ["Si", "1f", "2/3", "1/3", 0.5]], "relaxed_in": "r²SCAN", "starting_structure": "a calculated one from the Open Quantum Materials Database"}, "values": {"unscreened_plasma_energy_of_free_electrons_eV": 4.91, "least_unscreened_plasma_energy_over_polarisations_eV": 0.54, "polarisation_of_plasmon_and_onset": "across c", "lowest_plasmon_eV": 16.87, "interband_onset_eV": null, "reflectance_percent": {"450 nm": 46, "550 nm": 49, "633 nm": 47, "650 nm": 49}, "permittivity_at_633_nm": {"ε1": 2.3, "ε2": 10}, "interband_ε2": {"0.5 eV": 0.96, "0.75 eV": 11, "1 eV": 20, "1.25 eV": 23, "1.5 eV": 18, "2 eV": 10, "3 eV": 12, "5 eV": 8.8}, "colour_CIELAB": {"L*": 75, "a*": -1, "b*": 2, "C*": 2}, "sunlight_absorbed_by_an_opaque_piece_percent": 47, "daylight_through_a_10_nm_film_percent": 32, "width_of_hyperbolic_range_eV": 0.44, "absorption_of_a_small_sphere_in_water_um2_per_um3": {"400 to 700 nm": 17, "700 to 1350 nm": 4.4}, "mean_interband_ε2_from_800_to_2500_nm": 16}, "ground_state": {"method": "r²SCAN", "program": "dft", "energy_above_hull_meV_per_atom": 8, "magnetic_order": "none"}, "notes_on_the_results": {"notes": ["A reflectance is a flat surface's at normal incidence, and the colour is that of its mirror reflection in daylight. They and ε are means over polarisations. The film is free-standing, and the sunlight is AM1.5G. The sphere is far smaller than the wavelength, and a value for a range is a mean over photon energy.", "The crystal is so anisotropic that the film is calculated from the whole tensor of ε, and not from its mean. The film's value is the daylight that passes through flat grains which are much wider than the wavelength, averaged over all their orientations, for unpolarised light that falls face on. A single crystal 10 nm thick would pass 29 to 36%, depending on its orientation. A film whose grains are far smaller than its thickness would pass 33%, by Bruggeman's effective medium. We haven't tested either model of the grains against a measured film, and grains of a size between them can give a value outside both.", "The free electrons' plasma energy is 4.91 eV (6.0 across c and 0.5 along c). The plasmon is given for light polarised across c, where the crystal conducts best. That polarisation's ε₁ first rises through zero at 3.50 eV, but with an ε₂ of 7.8 that is too damped to count as a plasmon. The lowest zero that is sharp, or has little loss, is the plasmon at 16.87 eV.", "Up to 8 eV, the mean ε₂ of the transitions between bands has local peaks of 25 at 1.2 eV, 13 at 2.2 eV and 12 at 3.0 eV. For light polarised across c, the ε₂ of the transitions between bands is already over 1 at 0.3 eV, the lowest energy that is looked at, so no onset is given. A clear window, in which it stays under 1 just above the plasmon, is looked for only where the plasmon lies under 5 eV.", "At 633 nm, by axis, ε is −3.8 + 12i across c and 15 + 5.7i along c. Depending on the polarisation, it reflects 53% across c and 36% along c, a contrast of 17 points.", "The absorption of a small sphere of it in water has no strong, clear peak between 0.5 and 5 eV, but rises to 55 μm² per μm³ by 5 eV. The sphere's plasmon needs ε₁ near −3.5 and a small ε₂.", "From 0.3 eV, the lowest energy that is looked at, to 0.74 eV the crystal is hyperbolic: ε₁ is negative for one polarisation and positive for another, and in both larger in size than ε₂. The loss matters least at 0.52 eV, where ε is −98 + 26i across c and 13 + 0.59i along c. Its upper end is set by the negative ε₁, and just beyond it ε is −24 + 25i across c."]}, "run_times": {"this_property": ["r²SCAN single point with independent-particle optics (8 atoms, 605 k-points, 93 bands, k·p interpolation between the k-points): 58 s on 4 vCPUs (AMD EPYC)."]}}